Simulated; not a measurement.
{"formula": "AgVO3", "space_group": "Cm", "property": "point defect", "of": {"defect": "interstitial V"}, "method": {"name": "DD-RSH-CAM supercell at one k-point, with the atoms held where r²SCAN left them after a search in PBEsol, and corrected for its size", "program": "VASP 6.6.1, with our DFT code for the band gap and the permittivities, and pydefect 0.10.1 for the correction", "known_error": "This sort of defect wasn't checked systematically, but donors' levels deeper than 0.1 eV were 0.4 eV from measured ones on average, and anion vacancies' 0.2 eV."}, "notes": ["Charges from +5 to −1 were calculated, in a supercell of 80 atoms whose images lie 10.5 Å apart. There, at one mean-value k-point, away from Γ, VASP relaxed 39 defect structures with PBEsol, and then, with r²SCAN, the best at each charge that the defect held. A relaxation stops, often at its first step in the second functional, once it is predicted to gain under 4 meV more in the first or 8 meV in the second, and that gain is counted. One that runs out of steps may have up to 50 meV left. The size correction (after Kumagai and Oba) uses a static permittivity of 11 to 22 by axis.", "Only its likeliest places were calculated, so a lower one may have been missed. Only the nearest neighbours are listed, so longer bonds may be left out.", "The remaining notes are on the crystal's structure and ground state.", "r²SCAN puts Cu's and Ag's filled d levels too high, so such a compound's gap is typically 0.8 to 1.5 eV too narrow, and can close."], "caution": "Some of these results are doubtful; see the notes after them.", "values": {"host_band_gap_eV": 3.75, "stable_charges": [5, 3, 2, 1, 0], "further_charges_may_be_stable": true, "transition_levels": [{"charges": "+5/+3", "above_valence_band_eV": 0.28, "below_conduction_band_eV": 3.47}, {"charges": "+3/+2", "above_valence_band_eV": 0.62, "below_conduction_band_eV": 3.13}, {"charges": "+2/+1", "above_valence_band_eV": 0.71, "below_conduction_band_eV": 3.03}, {"charges": "+1/0", "above_valence_band_eV": 2.01, "below_conduction_band_eV": 1.73}]}, "structure": {"cell": {"a": 18.106, "b": 3.553, "c": 8.012, "beta": 104.64}, "sites": [["Ag", "2a", 0, 0, 0], ["Ag", "2a", 0.0988, 0, 0.7311], ["Ag", "2a", 0.2973, 0, 0.9079], ["Ag", "2a", 0.5508, 0, 0.3697], ["V", "2a", 0.2294, 0, 0.4303], ["V", "2a", 0.4205, 0, 0.6383], ["V", "2a", 0.6772, 0, 0.0944], ["V", "2a", 0.8719, 0, 0.3021], ["O", "2a", 0.1428, 0, 0.4645], ["O", "2a", 0.2005, 0, 0.1529], ["O", "2a", 0.2894, 0, 0.6247], ["O", "2a", 0.3601, 0, 0.3651], ["O", "2a", 0.4279, 0, 0.8517], ["O", "2a", 0.5129, 0, 0.6302], ["O", "2a", 0.5852, 0, 0.104], ["O", "2a", 0.6712, 0, 0.8814], ["O", "2a", 0.7389, 0, 0.3607], ["O", "2a", 0.8126, 0, 0.1024], ["O", "2a", 0.8989, 0, 0.575], ["O", "2a", 0.9587, 0, 0.27]], "relaxed_in": "r²SCAN", "starting_structure": "a calculated one from the Materials Project"}, "ground_state": {"method": "r²SCAN", "program": "our DFT code", "energy_above_hull_meV_per_atom": 0, "magnetic_order": "none"}, "notes_on_the_results": {"notes": ["VASP then ran DD-RSH-CAM on seven of the defect's structures and on the perfect cell, with the atoms held. Those are the states that were stable in r²SCAN or might become so, with any other spin that lay lowest in PBEsol but that neither of the two could hold, and the hybrid hasn't tested any other charge. The valence-band top is the perfect cell's highest level, moved by r²SCAN's step from its k-point to the true top, and the gap of 3.7 eV is DD-RSH-CAM's by our DFT code. DD-RSH-CAM's share of exact exchange falls from 100% at short range to 16% at long range, which is the inverse of the crystal's electronic permittivity, and is half way between at 0.3 Å. Where a band edge is made of d levels whose shell isn't full, DD-RSH-CAM's gap can be far too wide: by 1 to 3 eV in the monoxides from MnO to NiO (Liu et al., 2020, J. Phys.: Condens. Matter 32, 015502). In our tests it is 0.7 eV too wide in TiO₂, whose shell is empty, and in LiCoO₂, whose cobalt has no moment, it is 6.5 eV where HSE06 gives 4.2.", "A charge of −1 isn't counted, since its last carriers may belong to the host, and stay near the defect only in so small a cell. But it may be a real state of the defect.", "As the Fermi level rises through the gap, the defect's charge seems to go from +5 to +3, then +2, then +1, then 0, then −1. (+5/+3) lies 0.28 eV above the valence-band top and 3.47 eV below the conduction-band bottom. It takes more than one electron at once (negative U), and there the charge +4 lies 0.18 eV higher. (+3/+2) lies 0.62 eV above the valence-band top and 3.13 eV below the conduction-band bottom. (+2/+1) lies 0.71 eV above the valence-band top and 3.03 eV below the conduction-band bottom. (+1/0) lies 2.01 eV above the valence-band top and 1.73 eV below the conduction-band bottom. (0/−1) isn't settled, and came out 2.38 eV above the valence-band top and 1.37 eV below the conduction-band bottom.", "Counting from the valence-band top, the study from r²SCAN's energies, in HSE06's gap of 2.9 eV, has (+5/+4) at 0.73 eV; (+4/+3) at 0.82 eV; (+3/+2) at 1.11 eV; (+2/+1) at 1.58 eV; (+1/0) at 2.02 eV. That puts (+5/+4) 2.12 eV, (+4/+3) 2.04 eV, (+3/+2) 1.74 eV, (+2/+1) 1.27 eV and (+1/0) 0.84 eV below HSE06's conduction-band bottom.", "At a charge of +3, with two unpaired electrons and 78% of the atoms' spin on two V, it has 5 O at 1.71 to 2.01 Å. At a charge of +2, with three unpaired electrons and 86% of the atoms' spin on three V, it has 5 O at 1.74 to 2.03 Å. At a charge of +1, with four unpaired electrons and 90% of the atoms' spin on four V, it has 4 O at 1.78 to 1.82 Å, and 2 O atoms have moved 0.7 to 0.8 Å towards it. At a charge of +5, it has 4 O at 1.67 to 1.79 Å, and 4 Ag atoms have moved 0.6 to 0.7 Å off their sites. At a charge of 0, with five unpaired electrons and 92% of the atoms' spin on four V, it has 4 O at 1.81 to 1.88 Å, and 2 O atoms have moved 0.7 Å towards it.", "At a charge of +4, DD-RSH-CAM leaves a force of 5.2 eV/Å, net of any in the perfect cell, on an atom of a localised state that misses being stable by 0.18 eV, so that state might gain up to some tenths of an eV by relaxing.", "Where V has a partly filled d or f shell, its levels are less sure, since its structures and spins come from semilocal functionals, and a hybrid too can misplace such a shell. That near the valence-band top, and at so high a charge, (+5/+3) may not lie in the gap at all, given the error of the correction for the cell's size. At a charge of +5 the correction for the cell's size is 2.8 eV. It takes the charge as a point, and hasn't been tested here at so high a charge, so what rests on that state is less sure than usual.", "In r²SCAN another spin lay about as low at a charge of 0. The hybrid may not have been run with that spin, so such a charge may be more stable than it seems here.", "The charge +2 is stable by only 0.04 eV, which is within this method's error, so it may not be stable at all."]}, "run_times": {"this_property": ["Our DFT code, r²SCAN DFPT permittivity and Born charges with their ground state (20 atoms, 80 k-points, further k-points of its own for the field's response): 3.0 min on 4 vCPUs (Intel Xeon).", "Our DFT code, RPA@r²SCAN dielectric matrix at one q-point with its ground state (20 atoms, 3 k-points, 1,040 empty bands, 150 eV screening cutoff): 18 s on 16 vCPUs (AMD EPYC).", "Our DFT code, DD-RSH-CAM single point (20 atoms, 60 k-points): 2.0 min on 16 vCPUs (AMD EPYC).", "Our DFT code, DD-RSH-CAM's screened stand-in single point with band energies (20 atoms, 60 k-points, bands at 4 k-points): 5.4 min on 16 vCPUs (AMD EPYC).", "Our DFT code, r²SCAN single point (20 atoms, 60 k-points): 25 s on 4 vCPUs (AMD EPYC).", "Our DFT code, HSE06 single point with band energies (20 atoms, 60 k-points, bands at 4 k-points): 3.6 min on 16 vCPUs (AMD EPYC).", "Our DFT code, r²SCAN single point with band energies (20 atoms, 96 k-points, bands at 4 k-points): 27 s on 4 vCPUs (AMD EPYC).", "Our DFT code, r²SCAN DFPT Γ-point phonons, permittivity and Born charges with their ground state (20 atoms, 80 k-points, further k-points of its own for the field's response): 7 s on one H100 GPU.", "pydefect, finite-size charge corrections, 48 runs: 1 to 4 s each on 4 vCPUs, summing to 1.9 min.", "Its runs, timed or not, include those on the perfect crystal, and the semilocal search for the defect's structures."]}}